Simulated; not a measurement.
{"material": "P6₃/mmc Tm(0001) on R-3m Bi(0001)", "family": "joints between two conductors", "design": {"substrate": "Bi", "film": "Tm", "fit": 1}, "method": "One abrupt interface between two stoichiometric slabs in vacuum, at 0 K, with the film strained to the substrate. Indices are on the axes of each space group's standard setting. Each crystal was relaxed beforehand in r²SCAN+rVV10 in VASP. The learned potential PET-MAD ranked its faces and endings, and with D3 chose the arrangement, and but for magnetic metals and some other magnets set the film's thinning and inner displacements and each slab's far face, which DFT holds as they are. r²SCAN+rVV10 in our DFT code (PAW, 480 eV, dipole correction) relaxed up to 6 Å on each side of the interface, and the same atoms of each slab alone, for up to three pairs of endings. The values are those of the pair with the highest work of separation less the cost of its two cuts, which is the potential's less what the bare slabs gain in DFT.", "check_against_measurements": {"summary": "The works were compared with published values for 30 pairs. The 6 pairs of solid elements, whose values rest on estimated surface energies, were 0.27 J/m² off (root mean square), but the 24 of a metal on a carbide, nitride or boride, mostly measured as liquid drops and then raised by 28% (the median by which the solid metals' calculated surface energies exceed their liquids' measured surface tensions), were 1.3 J/m² too high on average, and their differences hardly beat predicting none (1.15 against 1.26 J/m²). The work functions of 41 faces, nearly all of elements, were 0.31 eV off, and 0.11 eV too low on average. Works between other compounds, and the distance, are unchecked. About a fifth of the library was added after this comparison: most of its magnets, ordered alloys and semimetals, every crystal of over 24 atoms, and those with Pr, Nd or a noble gas.", "properties": {"work of separation": {"bar": "missed, with an error in a change of 1.18 J/m², against a bar of 0.45 and 1.44 for predicting no change", "least_change_taken_as_resolved": "1.45 J/m²"}, "contact potential": {"bar": "missed, with an error in a change of 0.41 eV, against a bar of 0.30 and 0.82 for predicting no change", "least_change_taken_as_resolved": "0.45 eV"}}}, "known_limit": "Where our DFT code holds a lanthanide's 4f shell in the core, it uses pslibrary's PAW files with an added f projector. That projector was set by agreement with VASP, so a repeat in VASP isn't wholly independent.", "warnings": ["The 4f electrons of Tm are held in the core, as for a trivalent atom, by pslibrary's PAW files with an added f projector that was set by agreement with VASP.", "Nothing tests how far the two crystals would react in time, or whether this interface could be grown. Other faces, endings or oxygen contents can give very different values."], "caution": "Some of these results are doubtful; see the notes after them.", "substrate": {"formula": "Bi", "space_group": "R-3m", "lattice_lengths_A": [4.524, 4.524, 12.052], "face": "(0001)", "cells_in_the_ending": 1, "outer_planes_before_relaxing": "Bi, Bi at 1.6 Å", "bare_work_function_eV": 4.11}, "film": {"formula": "Tm", "space_group": "P6_3/mmc", "lattice_lengths_A": [3.548, 3.548, 5.491], "face": "(0001)", "cells_in_the_ending": 1, "outer_planes_before_relaxing": "Tm, Tm at 2.7 Å", "note": "The lattice lengths are the unstrained crystal's, and the bare levels the strained film's.", "bare_work_function_eV": 3.59}, "fit": "7 cells of Tm(0001) on 4 of Bi(0001), with [1-540] along [1-210], in 70.9 Å² and 59 atoms; the film is strained by −3.6% and −3.6% in the plane and +3.3% along its normal", "values": {"work_of_separation_J_per_m2": 1.39, "shortest_distance_across_A": 2.92, "contact_potential_eV": -0.52}, "standard_errors": {}, "definitions": {"work_of_separation_J_per_m2": "The energy to part the interface into two relaxed slabs, with the film still strained.", "shortest_distance_across_A": "The shortest distance between an atom of the substrate and one of the film.", "contact_potential_eV": "The film's work function less the substrate's, on the bare faces that join."}, "search": ["the learned potential PET-MAD, with D3's dispersion, relaxed 32 placings, and has a work of separation of 1.54 J/m² for this one", "Bi ends, before relaxing and in one cell of its face, in Bi, Bi at 1.6 Å", "Tm ends, before relaxing and in one cell of its face, in Tm, Tm at 2.7 Å", "the potential has no spin, and was given Y in place of Tm"], "other_endings": [], "bonding": "shortest distance across 2.92 Å (Tm–Bi, the film's atom first); contacts within 1.17 times their covalent radii and 0.7 Å of both atoms' shortest: Tm–Bi 26.8 per nm² at 2.92–3.62 Å", "structure": {"cell_A": [[9.047, 0.0, 0.0], [-4.524, 7.835, 0.0], [0.0, 0.0, 38.4]], "symbols": "Bi Bi Bi Bi Bi Bi Bi Bi Bi Bi Bi Bi Bi Bi Bi Bi Bi Bi Bi Bi Bi Bi Bi Bi Tm Tm Tm Tm Tm Tm Tm Tm Tm Tm Tm Tm Tm Tm Tm Tm Tm Tm Tm Tm Tm Tm Tm Tm Tm Tm Tm Tm Tm Tm Tm Tm Tm Tm Tm", "substrate_atoms": 24, "positions_from_the_learned_potential_A": [[-0.01, 2.62, 7.22], [2.25, 3.92, 8.82], [2.26, 1.3, 11.37], [0.01, 2.6, 13.0], [-0.04, 7.8, 15.27], [2.27, 1.31, 17.17], [-2.27, 6.53, 7.22], [4.52, 0.01, 8.82], [-0.0, 5.22, 11.37], [-2.27, 6.55, 13.0], [2.29, 3.89, 15.26], [-0.14, 5.08, 16.87], [4.52, 2.62, 7.22], [6.78, 3.92, 8.82], [6.78, 1.3, 11.37], [4.51, 2.6, 13.0], [-0.0, 0.05, 15.26], [6.74, 1.48, 16.86], [2.26, 6.53, 7.22], [9.04, 0.01, 8.82], [4.52, 5.22, 11.37], [2.26, 6.53, 13.05], [6.78, 3.92, 14.98], [4.69, 5.17, 16.85], [5.53, 2.44, 31.18], [6.17, 0.57, 28.31], [5.53, 2.45, 25.32], [6.19, 0.62, 22.06], [5.17, 2.92, 19.49], [2.95, 4.67, 31.18], [3.59, 2.81, 28.31], [2.94, 4.69, 25.32], [3.59, 2.91, 22.56], [2.37, 4.52, 18.85], [2.3, 1.32, 31.18], [-1.58, 7.29, 28.31], [2.3, 1.33, 25.32], [-1.49, 7.24, 22.54], [2.26, 1.31, 20.12], [0.36, 6.91, 31.18], [1.0, 5.05, 28.31], [0.36, 6.92, 25.32], [0.97, 5.02, 22.07], [0.48, 7.44, 18.86], [-0.29, 3.55, 31.18], [0.36, 1.69, 28.31], [-0.29, 3.57, 25.32], [0.28, 1.65, 22.58], [-0.59, 3.02, 19.52], [8.12, 0.2, 31.18], [4.23, 6.17, 28.31], [8.11, 0.21, 25.32], [4.28, 6.16, 22.06], [3.96, 7.63, 18.83], [-2.87, 5.79, 31.18], [-2.23, 3.93, 28.31], [-2.87, 5.8, 25.32], [-2.24, 3.94, 22.47], [-2.32, 5.82, 19.48]], "relaxed_positions_A": [[-0.01, 2.62, 7.22], [2.25, 3.92, 8.82], [2.26, 1.3, 11.37], [-0.02, 2.61, 13.02], [0.05, 7.55, 15.53], [2.26, 1.28, 17.23], [-2.27, 6.53, 7.22], [4.52, 0.01, 8.82], [-0.0, 5.22, 11.37], [-2.31, 6.59, 13.04], [2.42, 3.89, 15.41], [-0.32, 4.88, 17.14], [4.52, 2.62, 7.22], [6.78, 3.92, 8.82], [6.78, 1.3, 11.37], [4.46, 2.64, 13.05], [-0.07, 0.13, 15.41], [6.64, 1.66, 17.01], [2.26, 6.53, 7.22], [9.04, 0.01, 8.82], [4.52, 5.22, 11.37], [2.23, 6.54, 13.06], [6.83, 3.94, 14.86], [4.79, 5.18, 16.98], [5.51, 2.4, 30.94], [6.15, 0.54, 28.07], [5.51, 2.41, 25.08], [6.19, 0.61, 21.99], [5.2, 2.87, 19.61], [2.93, 4.64, 30.94], [3.57, 2.78, 28.07], [2.92, 4.65, 25.08], [3.54, 2.91, 22.46], [2.41, 4.46, 18.85], [2.28, 1.28, 30.94], [-1.6, 7.25, 28.07], [2.28, 1.29, 25.08], [-1.47, 7.24, 22.49], [2.23, 1.27, 20.15], [0.34, 6.88, 30.94], [0.98, 5.02, 28.07], [0.34, 6.89, 25.08], [0.95, 5.03, 21.99], [0.4, 7.38, 18.9], [-0.31, 3.52, 30.94], [0.34, 1.66, 28.07], [-0.31, 3.53, 25.08], [0.26, 1.59, 22.52], [-0.59, 3.0, 19.69], [8.1, 0.16, 30.94], [4.22, 6.13, 28.07], [8.09, 0.17, 25.08], [4.26, 6.14, 21.99], [3.9, 7.65, 18.86], [-2.89, 5.76, 30.94], [-2.25, 3.9, 28.07], [-2.89, 5.77, 25.08], [-2.25, 3.91, 22.44], [-2.38, 5.77, 19.63]], "largest_force_eV_per_A": 0.058}, "notes_on_the_results": {"warnings": ["Bi has few states at its Fermi level, which its faces, strain or doping can therefore move, and it's calculated without spin–orbit coupling."]}, "run_times": ["structure search with the learned potential PET-MAD and D3 (59 atoms): 100 s on 16 vCPUs (AMD EPYC).", "r²SCAN+rVV10 relaxation of a slab in our DFT code, 3 runs (24 to 59 atoms): 59 to 250 s each on 16 vCPUs (Intel Xeon).", "r²SCAN+rVV10 single point of a slab in our DFT code (59 atoms): 153 s on 60 vCPUs (Intel Xeon).", "r²SCAN+rVV10 single point of a slab in our DFT code, 2 runs (24 to 35 atoms): 120 to 122 s each on 16 vCPUs (Intel Xeon)."]}